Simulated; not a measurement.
{"formula": "Cu2Zn3(SO4)2(OH)6·4H2O", "space_group": "P-1", "property": "magnetic ground state among collinear orders", "method": {"name": "r²SCAN+U (U = 3 eV on Cu)", "program": "dft", "known_error": "It can choose the wrong order, or give one to a crystal that really has none, and on three antiferromagnets of divalent Cu in our tests, r²SCAN with a U made the strongest coupling 1.3 to 1.9 times the measured one. Its competing phases and elements may have used one too. Put on one zero, their energies agreed within 0.13 meV per atom in nine of ten, but about one magnetic run in fifty ended in another state."}, "notes": ["The moments are spins alone, and a site's is that within a sphere whose radius is about 0.4 of its atom's shortest bond.", "A label such as Cu1 counts that element's sites, in the structure's order.", "In our tests on ten oxides and oxychlorides of divalent Cu, the gap in r²SCAN with a U missed measured ones by 0.4 eV on average, and was from 1.0 too narrow to 0.4 too wide."], "caution": "Some of these results are doubtful; see the notes after them.", "structure": {"cell": {"a": 5.387, "b": 6.343, "c": 10.491, "alpha": 94.89, "beta": 89.27, "gamma": 90.38}, "sites": [["Cu", "1a", 0, 0, 0], ["Cu", "1c", 0, 0.5, 0], ["Zn", "1b", 0, 0, 0.5], ["Zn", "2i", 0.4892, 0.7499, 0.0048], ["H", "2i", 0.107, 0.7877, 0.1803], ["H", "2i", 0.1852, 0.3335, 0.6371], ["H", "2i", 0.2169, 0.647, 0.4341], ["H", "2i", 0.3239, 0.499, 0.8215], ["H", "2i", 0.3073, 0.9895, 0.8186], ["H", "2i", 0.3462, 0.7293, 0.5652], ["H", "2i", 0.4158, 0.1987, 0.5864], ["S", "2i", 0.2293, 0.2976, 0.2801], ["O", "2i", 0.0683, 0.4725, 0.3334], ["O", "2i", 0.1361, 0.7658, 0.0892], ["O", "2i", 0.1481, 0.0953, 0.3281], ["O", "2i", 0.2077, 0.2756, 0.1376], ["O", "2i", 0.2439, 0.1894, 0.6183], ["O", "2i", 0.283, 0.7745, 0.4837], ["O", "2i", 0.32, 0.4846, 0.9125], ["O", "2i", 0.3214, 0.9966, 0.9105], ["O", "2i", 0.4904, 0.3464, 0.3134]], "relaxed_in": "r²SCAN+U (U = 3 eV on Cu)", "starting_structure": "a measured one from the Crystallography Open Database"}, "values": {"magnetic_order": "ferrimagnetic", "kind_of_order_is_decided_in_this_method": true, "net_moment_μB_per_formula_unit": 0.0, "site_moments_μB": {"Cu1": 0.73, "Cu2": -0.73}, "list_of_orders": [{"order": "spins opposed in none of the Cu1–Cu2 pairs at 3.17 Å, all of the Cu1–Cu1 pairs at 5.39 Å and none at 10.49 Å", "energy_meV_per_magnetic_atom": -0.7}, {"order": "spins opposed in none of the Cu1–Cu2 pairs at 3.17 Å, all of the Cu1–Cu1 pairs at 5.39 Å and all at 10.49 Å", "energy_meV_per_magnetic_atom": -0.7}, {"order": "the ground state's order (spins opposed in all of the Cu1–Cu2 pairs at 3.17 Å, none of the Cu1–Cu1 pairs at 5.39 Å and none at 10.49 Å)", "energy_meV_per_magnetic_atom": -0.5}, {"order": "parallel spins", "energy_meV_per_magnetic_atom": 0}]}, "ground_state": {"method": "r²SCAN+U", "program": "dft", "energy_above_hull_meV_per_atom": 0}, "notes_on_the_results": {"notes": ["By their coarse meshes of k-points, the list's energies can be several meV off.", "The lowest orders that were compared lie within 1 meV per magnetic atom of each other, so in this method the crystal would order only below about 10 K, if at all, unless other pairs of spins couple more strongly.", "Its opposed Cu moments are equal, as in an antiferromagnet, and it counts as ferrimagnetic only because no symmetry relates their sites. Spins are opposed in all of the Cu1–Cu2 pairs at 3.17 Å.", "No state is clearly lower than this one, of those found from 13 collinear starts. The list's distances and energies, per Cu, are from rougher runs with fewer k-points, on the structure relaxed from parallel spins. With the full k-points, and relaxed only where that promised a gain, this state lies 0.5 meV per Cu below parallel spins. Relaxing this order promised next to no gain, so its structure is the one to which the parallel start relaxed. The list leaves out further states, from −0.5 up.", "The electrons with a U may settle in several states, and this is the lowest that a search found in this cell."]}}